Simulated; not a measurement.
{"formula": "Nb2VCo3", "space_group": "P6_3/mmc", "property": "magnetocrystalline anisotropy and orbital moments", "method": {"name": "r²SCAN with spin–orbit coupling, in the projected form, by second variation, summed by tetrahedra, without the spins' canting", "program": "dft", "known_error": "On 20 ferromagnetic metals in our tests, given their measured structures and orders, it had the measured easy direction for 16 and the anisotropy constant within a factor of two for 10, but another order can reverse its sign. r²SCAN has no unique form for spins that can tilt. On 60 random magnets with small cells, in the DFT code but with smearing, older PAW data and coarser k-meshes, the spin–orbit part in its multicollinear form, which we trust less, differed from the projected form's by a median of 21%, and had the other sign for 6."}, "notes": ["The anisotropy is for 0 K, and includes the dipolar energy. We haven't tested the orbital moments against measurements.", "The remaining notes are on the crystal's structure and ground state.", "r²SCAN puts the magnetic metals Cr, Fe and Co too low in energy beside many of their compounds, so one that has been made can seem unstable, most of all where that element is among its competing phases.", "r²SCAN can give a metal moments that are too large, or that the real one lacks, and can choose the wrong order."], "caution": "The crystal's structure or ground state is in some doubt; see the notes after the results.", "values": {"anisotropy_constant_MJ_per_m3": 0.75, "anisotropy_energy_meV_per_magnetic_atom": 0.12, "easy_axis": "a", "hard_axis": "c", "direction_is_clear_of_the_k_point_error": true, "spin_magnetisation_T": 0.18, "orbital_moments_μB": {"spins along a": {"Nb": 0.007, "V": -0.007, "Co": 0.057}, "spins along [120]": {"Nb": 0.0, "V": -0.008, "Co": 0.053}}}, "structure": {"cell": {"a": 4.898, "c": 7.65}, "sites": [["Nb", "4f", "1/3", "2/3", 0.0634], ["V", "2a", 0, 0, 0], ["Co", "6h", 0.8283, 0.6566, 0.25]], "relaxed_in": "r²SCAN", "starting_structure": "a calculated one from the Open Quantum Materials Database"}, "ground_state": {"method": "r²SCAN", "program": "dft", "energy_above_hull_meV_per_atom": 15, "magnetic_order": "ferrimagnetic"}, "notes_on_the_results": {"notes": ["In the calculated order, spins are opposed in 2/3 of the Co–Co pairs at 2.37 Å and in 2/3 at 2.52 Å. The real crystal's pattern can be another.", "Spin–orbit coupling is added to the collinear state by second variation. In r²SCAN the spin moments within atomic spheres are Nb 0.12; V −0.24; Co 1.15 and −1.02 μB.", "The easiest direction is a. Spins along [120] cost 0.124 meV per magnetic atom more, and along c, the hardest, 0.148. The barrier between the first two is K = 0.75 MJ/m³, to within about 0.04 from the k-points and how they are summed. The order has less symmetry than the crystal, and these directions are for one of its domains.", "In meV per magnetic atom, the energy along [120] less that along a is made of +0.126 from spin–orbit coupling in second variation with smearing, −0.012 from removing the smearing and +0.011 from the dipolar fields between the atoms (without a sample's shape). Half the change in each element's spin–orbit energy is Nb +0.056, V +0.000, Co +0.070. That splits what two elements cause together equally between them, and would add up to the first part if second order were exact.", "Orbital moments are means over a site's atoms, projected on orthogonalised (Löwdin) atomic orbitals, in second variation, and positive where parallel to the atom's spin.", "The anisotropy field 2|K|/M would be 10.4 T and the hardness 5.34, but no field, magnetic hardness or energy product is given as a value where μ₀M is under 0.2 T.", "The dipolar part is summed over the spin density of the run without spin–orbit coupling. It leaves out each atom's field on itself, taking an atom to be all the points that lie nearest to it. With touching spheres as the atoms, it would be +0.010 meV per magnetic atom, in place of +0.011.", "In its projected form, r²SCAN sees the spin density only along the direction that is being tested, so a tilt of the spins away from that direction has no exchange field. Symmetry lets the spins cant when they lie along some of these directions. The projected form leaves out the energy of that canting, which can exceed the whole anisotropy, and reverse its sign.", "The finest k-mesh has 2,048 points. The directions' energies are summed on it by tetrahedra, which have no smearing but converge more slowly with the k-mesh. The density, the spin and orbital moments and the elements' shares have a Gaussian smearing of 0.1 eV. The PAW data and the cutoff, of 561 eV, are the defaults of the DFT code.", "The remaining notes are on the crystal's structure and ground state.", "In its magnetic order, a distortion strains the crystal by up to 1.6%, which is averaged out in the structure that is given."]}, "run_times": {"this_property": ["r²SCAN single point (12 atoms, 256 k-points, spin-polarised): 2.0 min on 4 vCPUs (Intel Xeon).", "NumPy and SciPy, dipolar sum over the spin density: 17 s on 4 vCPUs (Intel Xeon).", "r²SCAN single point with force-theorem magnetic anisotropy, continued from the converged state (12 atoms, 256 k-points, 2,048-point k-mesh for the non-self-consistent bands, spin-polarised): 19 min on 4 vCPUs (Intel Xeon).", "Together these used 85 vCPU-minutes."]}}